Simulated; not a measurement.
{"formula": "CrPd4", "space_group": "I4/m", "property": "orbital make-up of the electronic states", "method": {"name": "r²SCAN, with Löwdin's projections of the states", "program": "our DFT code", "known_error": "In our tests on 61 crystals, our DFT code and VASP agreed within 0.05 eV on a centre and 1 point on a share nine times in ten, but another choice of orbitals often changes a share by 10 to 60% of itself, and typically moves a centre by 0.1 eV, or by 0.3 for an early metal's d and 0.7 for a metal's p."}, "notes": ["Our DFT code projects the states on free atoms' orbitals, made orthogonal by Löwdin's method, and our own script averages over energy, so counts and shares are approximate.", "A shell's centre is the mean energy of the middle 80% of its filled states, over all its element's atoms, and its marks are the means around their 10% and 90% points. Its count includes its share of the bonds, so a formally empty shell has one too.", "Energies are from the Fermi level, and states are counted down to −12 eV, or −17 for Cr 3d. A shell may have gaps between its marks, so its centre is a mean and needn't be a level. Weight in a distant band can pull a mark far out, and the centre too.", "Densities of states are of both spins, and are converged to about 5%, except beside narrow peaks and in dips. Those at the Fermi level are averaged over about 0.1 eV, so beside a steep edge they take in its tail.", "The rest of the states lies in shells that aren't named, such as most elements' outer s, or in no orbital, as between the atoms. Most metals' empty p shells aren't projected on, so their neighbours' counts and shares take in part of that weight.", "The remaining notes are on the crystal's structure and ground state.", "r²SCAN puts the magnetic metals Cr, Fe and Co too low in energy beside many of their compounds, so one that has been made can seem unstable, most of all where that element is among its competing phases.", "r²SCAN can give a metal moments that are too large, or that the real one lacks, and can choose the wrong order."], "values": {"filled_shells": {"Cr 3d": {"electrons_per_atom": 4.8, "centre_eV": -1.76, "lower_mark_eV": -4.3, "upper_mark_eV": -0.3}, "Pd 4d": {"electrons_per_atom": 9.3, "centre_eV": -2.74, "lower_mark_eV": -4.7, "upper_mark_eV": -0.7}}, "states_at_the_fermi_level_per_eV_per_atom": 1.0, "mean_states_per_eV_per_atom_in_ranges_from_the_fermi_level": {"−1.5 to 0 eV": 1.63, "−0.3 to 0 eV": 1.37, "0 to 0.3 eV": 0.82, "0 to 1.5 eV": 0.47}, "shares_at_the_fermi_level_percent": {"Pd 4d": 63, "Cr 3d": 27, "the rest": 10}, "states_at_the_fermi_level_per_eV_per_atom_of_its_element": {"Cr 3d": 1.37, "Pd 4d": 0.78}}, "structure": {"cell": {"a": 6.173, "c": 3.873}, "sites": [["Cr", "2a", 0, 0, 0], ["Pd", "8h", 0.2023, 0.4004, 0]], "relaxed_in": "r²SCAN", "starting_structure": "a calculated one, made by putting other elements into a structure from the Materials Project or the Crystallography Open Database and relaxing it with the learned potential PET-OMat"}, "ground_state": {"method": "r²SCAN", "program": "our DFT code", "energy_above_hull_meV_per_atom": 11, "magnetic_order": "antiferromagnetic"}, "notes_on_the_results": {"notes": ["Within 1.5 eV of the Fermi level the density of states, per eV and atom and averaged over about 0.1 eV, is highest (2.19) at −1.40 eV. Within 1.5 eV of the Fermi level it is lowest (0.29) at +1.00 eV."]}, "run_times": {"this_property": ["Our DFT code, r²SCAN single point with density of states (10 atoms, 324 k-points, 2,057-point k-mesh for the density of states, spin-polarised): 54 s on 16 vCPUs (AMD EPYC)."]}}